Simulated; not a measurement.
{"formula": "CdSb2", "space_group": "I4_122", "property": "band gap under pressure", "method": {"name": "r²SCAN+rVV10, from cells of slightly less and more volume with the shape and atoms relaxed, at 0 K", "program": "dft", "known_error": "In our tests of r²SCAN on nine mostly stiff crystals without moments, the gap's dE/d ln V was on average 1.0 eV from the measured one and its dE/dP 7 meV per GPa, though a soft crystal's error per GPa can be many times that."}, "notes": ["The slopes leave out spin–orbit coupling, which can change them."], "caution": "Some of these results are doubtful; see the notes after them.", "values": {"gap_slope_with_pressure_meV_per_GPa": 6.8, "gap_slope_with_log_volume_eV": -0.24, "least_direct_gap_slope_with_log_volume_eV": -2.95, "hydrostatic_bulk_modulus_GPa": 35.8}, "structure": {"cell": {"a": 8.652, "c": 5.04}, "sites": [["Cd", "4a", 0, 0, 0], ["Sb", "8f", 0.4569, 0.25, 0.125]], "relaxed_in": "r²SCAN+rVV10", "starting_structure": "a calculated one from the Alexandria database"}, "ground_state": {"method": "r²SCAN+rVV10", "program": "dft", "energy_above_hull_meV_per_atom": 20, "band_gap_eV": 0.18, "band_gap_with_spin_orbit_eV": 0.11, "magnetic_order": "none"}, "notes_on_the_results": {"notes": ["With 1% less and more volume (steps of 0.01 in ln V), and the shape and atoms relaxed, the pressure changes by +0.37 and −0.35 GPa, which is a bulk modulus of 35.8 GPa. Each 1% of volume changes a by 0.40% and c by 0.19%.", "The r²SCAN+rVV10 gap changes by +3 meV when squeezed and by −2 meV when stretched, so dE/d ln V is −0.24 eV and dE/dP is 6.8 meV per GPa.", "The least direct gap changes by +31 meV when squeezed and by −28 meV when stretched, so its dE/d ln V is −2.95 eV and its dE/dP is 82.5 meV per GPa.", "A slope of under 1 eV in the volume is within the method's error, so even its sign is unsure.", "The remaining notes are on the crystal's structure and ground state.", "In r²SCAN+rVV10, a gap as narrow as this crystal's is often half the real one, or less."]}, "run_times": {"this_property": ["r²SCAN+rVV10 relaxation in a fixed cell, 5 runs (6 atoms, 180 k-points): from 8 s (1 step) to 23 s (4 steps) on 4 vCPUs (AMD EPYC), summing to 81 s.", "r²SCAN+rVV10 single point with band energies, 3 runs (6 atoms): from 10 s (108 k-points, bands at 85 k-points) to 13 s (108 k-points, bands at 83 k-points) on 4 vCPUs (AMD EPYC), summing to 35 s.", "Together these used 7.7 vCPU-minutes."]}}